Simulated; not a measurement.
{"formula": "BaIn(BF4)F2", "space_group": "P1", "property": "phonon spectrum", "method": {"name": "harmonic phonons by finite displacements in r²SCAN+rVV10", "program": "The DFT code for the forces and phonopy 4.13 for the interpolation, with our own scripts for the force constants and sums", "known_error": "In our tests of r²SCAN on insulators without moments, the highest optical frequency at Γ, without any longitudinal shift, was typically 1.3% from the measured one (91 crystals) and the entropy at 298 K 1.2% (62), with nine in ten within about 6 and 4%, but one soft polar mode was 30% too low."}, "notes": ["The force constants are from frozen waves at 8 distinct wavevectors, on a superlattice that is at least 8 Å across. One further wave was calculated apart, and the interpolation doesn't use it.", "The LO–TO splitting is from Born charges and ε∞ found by perturbation theory with r²SCAN.", "The optical frequencies at Γ are without the shift of the longitudinal modes.", "The sums over the modes are given whether or not the crystal survives to each temperature, and leave out anharmonicity and thermal expansion.", "An instability between the calculated wavevectors could be missed, as could a weak one to a uniform strain.", "The Debye temperature is that of a Debye spectrum with the same mean frequency, and can lie far from the usual one, which rests on the sound waves.", "The dispersion's lines are in the reciprocal axes of the conventional cell, and run from Γ up to the wave that doubles the primitive cell. A point with * is interpolated, which is least sure for the lowest branches, and can make a real mode imaginary. At ζ = 0 the longitudinal modes have their shift for that direction. On a superlattice under 10 Å across, a low mode with * can be off by half or more, as one was in our test of HfVGe. Here the interpolation may well make the lowest modes too soft.", "Wavevectors q are in the reciprocal axes of the conventional cell.", "The remaining notes are on the crystal's structure and ground state.", "The gap of a halide in r²SCAN+rVV10 is typically 25 to 35% too narrow, by our tests."], "caution": "Some of these results are doubtful; see the notes after them.", "structure": {"cell": {"a": 4.486, "b": 4.787, "c": 7.207, "alpha": 70.2, "beta": 73.05, "gamma": 90.13}, "sites": [["Ba", "1a", 0, 0, 0], ["In", "1a", 0.6384, 0.7315, 0.6136], ["B", "1a", 0.2704, 0.3619, 0.2964], ["F", "1a", 0.1312, 0.5822, 0.8309], ["F", "1a", 0.2614, 0.1968, 0.4977], ["F", "1a", 0.3895, 0.6602, 0.2406], ["F", "1a", 0.4594, 0.2428, 0.154], ["F", "1a", 0.5921, 1.0239, 0.8091], ["F", "1a", 0.9685, 0.3591, 0.2751]], "relaxed_in": "r²SCAN+rVV10", "starting_structure": "a calculated one from the Alexandria database"}, "values": {"has_imaginary_modes": false, "highest_frequency_cm-1": 1152, "optical_frequencies_at_gamma_cm-1": [55, 69, 85, 91, 102, 105, 115, 120, 129, 138, 165, 225, 241, 257, 295, 353, 358, 522, 522, 528, 777, 1001, 1024, 1106], "highest_longitudinal_frequency_at_gamma_cm-1": 1152, "frequencies_at_zone_boundary_cm-1": {"q = (1/2, 0, 0)": [16, 44, 50, 73, 79, 83, 91, 98, 106, 108, 128, 141, 160, 171, 218, 243, 283, 296, 356, 364, 515, 522, 527, 777, 1016, 1074, 1102], "q = (0, 1/2, 1/2)": [21, 45, 61, 70, 72, 79, 87, 104, 115, 130, 134, 146, 155, 171, 225, 247, 274, 310, 349, 362, 515, 523, 533, 773, 998, 1079, 1100], "q = (1/2, 0, 1/2)": [33, 43, 50, 69, 77, 82, 90, 96, 103, 109, 132, 139, 165, 171, 220, 245, 274, 294, 358, 364, 515, 521, 527, 777, 1015, 1066, 1110], "q = (0, 1/2, 0)": [35, 46, 61, 64, 72, 79, 89, 108, 112, 124, 135, 146, 156, 179, 225, 251, 278, 293, 349, 364, 515, 523, 533, 773, 998, 1068, 1113], "q = (0, 0, 1/2)": [39, 40, 49, 52, 62, 77, 86, 91, 110, 117, 122, 139, 149, 166, 226, 243, 261, 338, 354, 358, 522, 524, 528, 777, 1006, 1025, 1147], "q = (1/2, 1/2, 0)": [39, 44, 67, 73, 76, 85, 97, 111, 112, 125, 138, 151, 155, 175, 210, 236, 278, 308, 355, 367, 508, 518, 531, 773, 1035, 1059, 1102], "q = (1/2, 1/2, 1/2)": [40, 49, 58, 72, 82, 88, 92, 106, 113, 127, 136, 151, 152, 180, 211, 237, 278, 312, 352, 366, 508, 519, 531, 773, 1035, 1059, 1101]}, "dispersion_cm-1": {"(ζ, 0, 0)": {"ζ = 0": [0, 0, 0, 56, 74, 85, 91, 105, 106, 115, 125, 129, 155, 177, 225, 247, 287, 322, 353, 358, 522, 524, 529, 777, 1017, 1057, 1106], "ζ = 1/4*": [30, 36, 51, 56, 73, 85, 94, 104, 106, 109, 119, 132, 158, 174, 222, 246, 286, 308, 355, 361, 520, 522, 527, 777, 1016, 1067, 1103], "ζ = 1/2": [16, 44, 50, 73, 79, 83, 91, 98, 106, 108, 128, 141, 160, 171, 218, 243, 283, 296, 356, 364, 515, 522, 527, 777, 1016, 1074, 1102]}, "(0, ζ, 0)": {"ζ = 0": [0, 0, 0, 57, 69, 85, 91, 103, 109, 120, 125, 132, 144, 188, 226, 256, 287, 297, 353, 358, 522, 524, 528, 777, 1003, 1049, 1132], "ζ = 1/4*": [21, 34, 47, 62, 76, 82, 96, 101, 114, 118, 124, 136, 152, 186, 225, 254, 281, 296, 351, 361, 519, 523, 530, 775, 1001, 1058, 1122], "ζ = 1/2": [35, 46, 61, 64, 72, 79, 89, 108, 112, 124, 135, 146, 156, 179, 225, 251, 278, 293, 349, 364, 515, 523, 533, 773, 998, 1068, 1113]}, "(0, 0, ζ)": {"ζ = 0": [0, 0, 0, 56, 69, 85, 95, 103, 108, 119, 124, 138, 152, 167, 226, 241, 260, 338, 353, 358, 522, 524, 528, 777, 1005, 1025, 1149], "ζ = 1/4*": [23, 25, 33, 55, 67, 81, 92, 96, 109, 118, 123, 138, 150, 167, 226, 242, 261, 338, 354, 358, 522, 524, 528, 777, 1005, 1025, 1148], "ζ = 1/2": [39, 40, 49, 52, 62, 77, 86, 91, 110, 117, 122, 139, 149, 166, 226, 243, 261, 338, 354, 358, 522, 524, 528, 777, 1006, 1025, 1147]}}, "density_of_states": {"bin_width_cm-1": 100, "percent_of_modes": [26, 25, 12, 10, 0, 11, 0, 4, 0, 0, 7, 4]}, "mean_frequency_cm-1": 321, "mean_frequency_by_element_cm-1": {"Ba": 97, "In": 79, "B": 902, "F": 302}, "debye_temperature_of_the_mean_frequency_K": 616, "widest_gap_cm-1": 239, "branch_groups": [{"branches": 14, "range_cm-1": [0, 202], "kinetic_energy_percent": {"F": 56, "Ba": 21, "In": 20}}, {"branches": 1, "range_cm-1": [209, 229], "kinetic_energy_percent": {"F": 95}}, {"branches": 5, "range_cm-1": [236, 367], "kinetic_energy_percent": {"F": 96}}, {"branches": 3, "range_cm-1": [508, 534], "kinetic_energy_percent": {"F": 92}}, {"branches": 1, "range_cm-1": [773, 777], "kinetic_energy_percent": {"F": 100}}, {"branches": 2, "range_cm-1": [998, 1079], "kinetic_energy_percent": {"B": 80, "F": 20}}, {"branches": 1, "range_cm-1": [1098, 1152], "kinetic_energy_percent": {"B": 80, "F": 20}}], "zero_point_energy_meV_per_atom": 59.7, "vibrational_free_energy_meV_per_atom": {"50 K": 59, "100 K": 54, "200 K": 36, "298 K": 10, "600 K": -108, "1000 K": -320}, "vibrational_entropy_J_per_K_mol_atoms": {"50 K": 5.0, "100 K": 11.8, "200 K": 22.2, "298 K": 29.6, "600 K": 44.7, "1000 K": 56.7}, "isochoric_heat_capacity_J_per_K_mol_atoms": {"50 K": 7.3, "100 K": 12.5, "200 K": 17.3, "298 K": 19.8, "600 K": 23.0, "1000 K": 24.1}, "isochoric_specific_heat_at_298_K_J_per_g_K": 0.472, "mean_on_site_force_constant_N_per_m": {"Ba": 101, "In": 67, "B": 589, "F": 166}, "rms_displacement_along_one_axis_at_298_K_Å": null, "rms_displacement_along_one_axis_at_0_K_Å": null, "rms_displacement_by_axis_at_298_K_Å": null}, "ground_state": {"method": "r²SCAN+rVV10", "program": "dft", "energy_above_hull_meV_per_atom": 63, "magnetic_order": "none"}, "notes_on_the_results": {"notes": ["No mode is imaginary at the wavevectors that were calculated. Between them the interpolation dips to 17i cm⁻¹ in a few modes, which is probably its own error. Calculated directly at q = (0, 1/4, −1/4), where it gave 16i, the lowest mode is 23 cm⁻¹. At its other dips, calculated directly, the lowest mode is 22 cm⁻¹ at q = (1/8, 1/8, 1/4).", "The zone's boundary is listed only where a wave doubles the cell. The softest mode there has 38% of its kinetic energy on F, 37% on In and 24% on Ba. F moves furthest.", "The displacements are unsettled and may be far off, and the sums at 50 to 200 K are less sure than the rest, since they rest on the longest waves, which the interpolation makes too soft.", "The remaining notes are on the crystal's structure and ground state.", "The crystal's relaxation moved far from the starting structure."]}, "run_times": {"this_property": ["r²SCAN+rVV10 single point, 57 runs (9 atoms, 96 k-points): 10 to 19 s each on 4 vCPUs (AMD EPYC), summing to 13 min.", "r²SCAN+rVV10 single point, 243 runs: from 5 s (18 atoms, 48 k-points) to 55 s (72 atoms, 12 k-points) on 16 vCPUs, summing to 48 min.", "r²SCAN DFPT permittivity and Born charges with their ground state (9 atoms, 84 k-points, further k-points of its own for the field's response): 7 s on 16 vCPUs (AMD EPYC).", "phonopy, phonon spectrum and thermal properties from given force constants (9 atoms): 3 s on 4 vCPUs (AMD EPYC).", "phonopy, phonon density of states from given force constants (9 atoms): 2 s on 4 vCPUs (AMD EPYC).", "phonopy, phonon dispersion from given force constants (9 atoms): 1 s on 4 vCPUs (AMD EPYC).", "Together these used 14 vCPU-hours."]}}